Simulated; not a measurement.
{"formula": "Cs2RbTl3Br6", "space_group": "C2/m", "property": "refractive index and optical absorption", "method": {"name": "r²SCAN+rVV10 by independent particles, moved to HSE06's gap, without excitons, local fields, phonons or spin–orbit coupling", "program": "dft", "known_error": "In our tests on 54 crystals with direct gaps over 1.2 eV, it missed the refractive index measured below the gap by 3% on average, while Abbe numbers were about a quarter too high, and absorption near the edge was often only half the measured."}, "notes": ["If p, d or f levels of Tl form a band edge, spin–orbit coupling mixes them, which can brighten a weak or forbidden transition, though not one that parity forbids, and can shrink the spread between polarisations.", "The onsets share the error of HSE06's gap. In our tests on ten halides of Tl or Pb, HSE06 without spin–orbit coupling missed the measured gap by 0.3 eV on average, either way.", "In our tests on five halides of Tl or Pb, HSE06's gap with the coupling was 0.4 to 1.0 eV narrower than the measured one.", "Coordinates of k are in the reciprocal axes of the conventional cell.", "The remaining notes are on the crystal's structure and ground state.", "Without spin–orbit coupling, the gap in r²SCAN+rVV10 of a halide of Tl or Pb is typically about 10% too narrow.", "With spin–orbit coupling a gap in r²SCAN+rVV10 is usually too narrow, so it needn't be nearer the real one than the gap without."], "caution": "Some of these results are doubtful; see the notes after them.", "structure": {"cell": {"a": 21.026, "b": 4.844, "c": 9.681, "beta": 102.41}, "sites": [["Cs", "4i", 0.3337, 0, 0.6738], ["Rb", "2a", 0, 0, 0], ["Tl", "2c", 0, 0, 0.5], ["Tl", "4i", 0.333, 0, 0.17], ["Br", "4i", 0.1605, 0, 0.5903], ["Br", "4i", 0.1656, 0, 0.0597], ["Br", "4i", 0.4931, 0, 0.2509]], "relaxed_in": "r²SCAN+rVV10", "starting_structure": "a calculated one from the Alexandria database"}, "values": {"refractive_index_at_long_wavelengths": 1.86, "electronic_permittivity": 3.47, "refractive_index_at_589_nm": 1.92, "refractive_index_at_589_nm_by_polarisation": {"at 37° from c": 1.9, "along b": 1.92, "at 50° from a": 1.93}, "birefringence_at_long_wavelengths": 0.019, "birefringence_at_589_nm": 0.023, "abbe_number": 22, "onset_of_direct_absorption_at_1_per_μm_eV": 4.39, "onset_above_band_gap_eV": 0.35, "onset_of_direct_absorption_at_10_per_μm_eV": 4.88, "direct_absorption_at_589_nm_per_μm": 0, "efficiency_of_an_ideal_solar_cell_0.5_μm_thick_by_direct_absorption_percent": 0.0}, "ground_state": {"method": "r²SCAN+rVV10", "program": "dft", "energy_above_hull_meV_per_atom": 42, "magnetic_order": "none"}, "notes_on_the_results": {"notes": ["Every transition is moved up by 0.55 eV, which makes the least direct gap 4.14 eV, as in HSE06. The band gap in HSE06 is 4.04 eV, and without phonons nothing is absorbed between the two.", "The transition across r²SCAN+rVV10's least direct gap, at the zone-boundary point k = (1, 0, −0.5), is weak: its Kane energy 2|p|²/m is 0.32 eV, as a mean over polarisations. That is summed over the 2 transitions within about 0.03 eV of the lowest. The first transition at that point whose mean Kane energy is 1 eV or more lies 0.71 eV higher.", "Some polarisation reaches 1 per μm at 4.26 eV, and at 4.69 eV all of them do, a spread of 0.42 eV. The first polarisation lies at 36° from c and the last at 50° from a, 88° apart.", "Up to 11 eV, the mean ε₂, smoothed by 0.1 eV, has peaks of 6.3 at 5.9 eV, 7.1 at 6.5 eV, 4.8 at 7.3 eV and 2.6 at 10.3 eV.", "Spin–orbit coupling, which is left out, narrows the least direct gap by 0.22 eV, and may move the onsets by as much."]}, "run_times": {"this_property": ["HSE06 single point with band energies (12 atoms, 15 k-points, bands at 7 k-points): 26 s on 16 vCPUs (Intel Xeon).", "r²SCAN+rVV10 single point with independent-particle optics (12 atoms, 36 k-points, 135 bands, k·p interpolation between the k-points): 91 s on 4 vCPUs (Intel Xeon).", "r²SCAN+rVV10 single point with independent-particle optics (12 atoms, 36 k-points, 1 k-point for the optics, 37 empty bands): 47 s on 4 vCPUs (Intel Xeon).", "Together these used 16 vCPU-minutes."]}}